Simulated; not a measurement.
{"material": "amorphous C₇₈H₂₂ at 2.332 g/cm³", "nominal_atomic_percent": {"C": 78.0, "H": 22.0}, "how_its_cells_were_made": "Learned potentials (NEPs) cooled 6 melts of about 118 atoms (starting temperature 4000 K) at 35 to 560 K/ps, at the stated density. Of several coolings of each, the amorphous one of lowest energy was annealed by the learned potential PET-MAD. The amorphous ones were 6 from NEP89. VASP, in r²SCAN+rVV10 without spin, then relaxed each glass's atoms at 0 K. Springs hindered gas molecules from forming while it was hot. The density is an input. So fast a quench leaves far more dangling bonds than a real film has, and the composition may really crystallise or unmix.", "cell": "Number 3 of 6. One cell's values scatter about the glass's.", "atoms_in_the_cell": {"C": 92, "H": 26}, "structure": {"method": "A learned potential's quench, last relaxed in r²SCAN+rVV10 by our DFT code.", "cubic_cell_side_angstrom": 9.304, "positions_angstrom": {"C": [[5.42, 8.29, 7.21], [2.21, 1.72, 3.85], [3.38, 5.33, 7.62], [9.12, 4.76, 6.37], [4.32, 4.34, 7.66], [7.52, 3.51, 7.93], [8.34, 2.62, 3.55], [4.61, 2.04, 4.02], [1.29, 5.73, 1.46], [2.89, 8.87, 2.7], [6.46, 1.49, 5.39], [3.13, 1.83, 0.28], [2.56, 7.68, 2.06], [4.17, 0.09, 2.43], [1.0, 8.72, 7.51], [2.84, 7.58, 8.38], [5.05, 2.21, 7.3], [4.63, 1.33, 2.8], [2.03, 0.19, 3.8], [3.82, 5.93, 0.6], [7.23, 0.93, 8.36], [0.04, 5.17, 0.87], [7.11, 7.58, 0.89], [4.75, 4.86, 0.73], [9.19, 5.2, 4.11], [8.8, 8.78, 7.43], [1.5, 2.51, 2.99], [4.6, 2.07, 0.53], [1.33, 7.12, 1.73], [5.16, 8.8, 1.48], [0.55, 8.93, 3.78], [1.78, 7.6, 7.48], [2.51, 4.36, 5.6], [4.25, 3.25, 6.78], [7.37, 5.97, 8.45], [2.19, 4.85, 2.12], [0.43, 1.25, 8.73], [5.84, 7.49, 6.03], [8.53, 0.62, 8.31], [1.49, 0.5, 8.24], [5.5, 5.96, 4.08], [7.74, 0.91, 5.55], [6.46, 0.17, 7.28], [3.41, 8.73, 8.96], [8.99, 3.85, 7.54], [3.34, 3.25, 5.7], [7.52, 9.01, 2.7], [3.26, 5.63, 2.91], [5.3, 4.7, 1.95], [8.74, 6.16, 9.21], [2.65, 8.82, 5.07], [5.77, 1.27, 6.58], [3.41, 2.28, 4.6], [2.77, 0.65, 8.82], [2.51, 5.39, 6.53], [7.09, 7.79, 5.61], [0.04, 2.41, 2.61], [6.53, 7.04, 9.05], [5.26, 1.98, 1.71], [5.46, 2.59, 8.74], [9.08, 6.55, 4.71], [3.37, 6.3, 8.67], [6.82, 4.59, 8.72], [8.9, 8.72, 2.64], [5.5, 7.75, 8.58], [5.03, 6.42, 5.41], [8.91, 2.37, 1.28], [3.63, 6.69, 1.88], [4.63, 5.05, 3.23], [7.65, 6.97, 4.6], [4.74, 8.5, 0.21], [8.85, 2.88, 4.86], [6.57, 8.52, 1.77], [6.63, 2.31, 1.95], [6.8, 6.2, 3.78], [8.45, 7.26, 0.85], [2.02, 2.57, 0.78], [0.7, 2.15, 0.4], [7.0, 2.54, 3.27], [7.55, 2.36, 0.93], [6.01, 2.51, 4.41], [6.98, 2.3, 8.83], [0.06, 7.79, 1.69], [0.76, 7.63, 4.46], [2.1, 3.46, 2.01], [7.66, 8.98, 6.37], [1.63, 6.59, 6.39], [1.85, 7.57, 5.22], [5.3, 4.2, 8.78], [0.12, 6.18, 6.21], [9.1, 4.23, 5.1], [8.86, 1.75, 5.62]], "H": [[0.29, 4.24, 8.33], [0.04, 0.24, 4.51], [8.6, 4.97, 1.65], [2.83, 6.1, 3.79], [9.28, 4.98, 3.08], [7.26, 5.73, 2.92], [0.24, 6.43, 8.52], [2.54, 0.18, 5.94], [0.31, 1.49, 6.34], [6.26, 4.24, 2.06], [5.98, 3.49, 4.92], [5.04, 5.55, 6.09], [0.28, 4.2, 0.49], [7.44, 6.08, 7.38], [7.18, 0.31, 3.51], [8.46, 7.91, 7.99], [4.48, 4.12, 3.77], [1.91, 4.45, 4.72], [7.02, 3.42, 6.97], [7.09, 4.42, 0.45], [0.21, 2.95, 7.28], [3.73, 8.7, 4.92], [4.44, 8.72, 7.03], [4.59, 7.07, 2.21], [8.87, 6.83, 6.85], [3.98, 6.7, 5.4]]}}, "density": {"method": "It's an input.", "g_per_cm3": 2.33}, "pressure": {"method": "The static pressure at that density, in r²SCAN+rVV10 by our DFT code.", "known_error": "It was within 1.5 GPa of VASP's in 19 films. It depends on the quench, and isn't a prediction of a deposited film's stress.", "caution": "Some of these results are doubtful; see the notes after them.", "gpa": 11.9, "notes_on_the_results": {"caution": ["At this density the quenched network is strongly compressed, so the values below aren't those of a film that is free of stress."]}}, "thermal_conductivity": {"method": "Calculated by the harmonic theory of Allen and Feldman, in r²SCAN+rVV10 without spin, by our plane-wave PAW DFT code. That relaxed the cell's atoms again at its volume, to 0.003 eV/Å, and found its force constants by perturbation theory, at 500 eV and the k-point (¼, ¼, ¼). They were interpolated to 4×4×4 wavevectors. The long-ranged forces of the Born charges are left out in this cell, where the filled and empty levels at that k-point, which may be a defect's, lie within 0.5 eV, and the levels there are smeared by 0.05 eV. A mode's diffusivity sums its couplings to the others by the heat flux, and we gave that sum's delta function a Gaussian's standard deviation of 2.8 meV, which is four spacings of the lower half of the modes. The modes have Bose–Einstein statistics, and the structure is frozen at every temperature. Anharmonicity, the long free paths of sound waves, any electrons' heat and a film's interfaces are left out.", "known_error": "It failed its check, and can read far too low. For 17 films of silicon nitride, silicon and carbon at room temperature, it gave a median 0.7 of the measured value, and 0.4 to 1.0 for eight in ten. It told them apart no better than one constant does. Hydrogenated silicon came out at a third of the measured value, and a bulk diamond-like carbon at under a tenth. Three carbon films read 0.8 to 1.5 at room temperature, and 0.4 to 0.9 at 100 K.", "cautions": ["Some of these results are doubtful; see the notes after them."], "at_300_k_w_per_m_k": 1.61, "along_x_y_and_z_at_300_k_w_per_m_k": [1.85, 1.48, 1.5], "by_temperature_w_per_m_k": {"100 K": 0.423, "150 K": 0.758, "200 K": 1.08, "250 K": 1.37, "300 K": 1.61, "400 K": 1.98, "500 K": 2.24, "600 K": 2.41}, "notes_on_the_results": {"cautions": ["In this cell, halving or doubling the Gaussian changes the value at 100 K by 23%."]}}, "run_times": ["r²SCAN+rVV10 relaxation, perturbation theory and Allen–Feldman sums in our DFT code (118 atoms): 421 s on 16 vCPUs (AMD EPYC)."]}